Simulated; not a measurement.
{"formula": "CoP2", "space_group": "P2_1/c", "property": "relaxed structure and ground state", "method": {"name": "r²SCAN-L", "program": "VASP 6.6.1", "in_general": "The crystal is relaxed with density functional theory in VASP, a plane-wave PAW code, using r²SCAN-L, a meta-GGA functional that takes the density's Laplacian in place of the orbitals' kinetic energy, with spin. DFT starts from a learned potential's guess (PET-MAD or PET-OMat) where that lies near the starting structure, and from the starting structure too where the guess goes far. A few collinear magnetic orders are tried wherever a moment survives, and the relaxation keeps the starting symmetry unless such an order lowers it. All this is at 0 K, for perfectly ordered crystals, without zero-point energy, spin–orbit coupling, a Hubbard U or long-range dispersion forces. VASP gives the energies, forces and stresses, and our own optimiser moves the atoms and the cell, with the stress corrected for the finite cutoff. With moments it converges badly in VASP at these settings. In our tests on 16 small magnets a tenth of its runs failed, and only four crystals had a result after four or more hours on 16 CPUs. Four elements that it doesn't take here converged in it to energies that seem too low by over 0.1 eV per atom, and a compound could do the same.", "caveats": ["In our tests this functional took one or more elements, which it isn't run on, to energies that seem too low by over 0.1 eV per atom. A compound could do the same."]}, "values": {"volume_Å3_per_atom": 13.16, "density_g_per_cm3": 5.08, "formation_energy_eV_per_atom": -0.511, "band_gap_eV": 0.48, "least_direct_gap_eV": 0.51, "magnetic_order": "none"}, "structure": {"cell": {"a": 5.553, "b": 5.551, "c": 5.616, "beta": 114.16}, "sites": [["Co", "4e", 0.228, 0.0018, 0.213], ["P", "4e", 0.1611, 0.1274, 0.8192], ["P", "4e", 0.3422, 0.6258, 0.134]], "relaxed_in": "r²SCAN-L", "starting_structure": "a measured one from the Crystallography Open Database", "before_relaxation": {"space_group": "P2_1/c", "cell": {"a": 5.551, "b": 5.549, "c": 5.614, "beta": 114.71}, "sites": [["Co", "4e", 0.2292, 0.0012, 0.2141], ["P", "4e", 0.1617, 0.1279, 0.818], ["P", "4e", 0.341, 0.6267, 0.1352]]}}, "measured": ["Measured at an unlisted temperature: a = 5.551 Å, b = 5.549 Å, c = 5.614 Å and β = 114.71° (Jeitschko et al., Journal of Solid State Chemistry 52, 320, 1984; COD 1536136). The relaxed volume is 0.6% larger. In the measured cell, the relaxed fractional coordinates put every atom within 0.02 Å of its measured place."], "notes_on_the_results": {"notes": ["Relaxed CoP₂: space group P2_1/c, 12 atoms in the primitive cell, 13.16 Å³ per atom, 5.08 g/cm³", "Neighbours: Co has 6 P at 2.20 to 2.30 Å and 1 Co at 2.68 Å [CoP₆ octahedron, angles 80 to 105°]. P1 has 3 Co (1 at 2.20, 1 at 2.21 and 1 at 2.22 Å) and 1 P at 2.22 Å. P2 has 1 P at 2.22 Å and 3 Co (1 at 2.28, 1 at 2.29 and 1 at 2.30 Å).", "Formation energy: −0.511 eV per atom, from ferromagnetic fcc Co (space group Fm-3m, not its usual form) and black P (space group Cmce; measured enthalpies usually start from red P or else from white P, which lies higher).", "Magnetism: no moments survive from a start with parallel spins.", "Band gap (r²SCAN-L): 0.48 eV, indirect, from the zone-boundary point k = (0.5, 0, 0) to a point near k = (0.05, 0, 0.19). The least direct gap is 0.51 eV, at the zone-boundary point k = (0.5, 0, 0). Here k is in the reciprocal axes of the conventional cell."]}, "run_times": {"this_calculation": ["The learned potential PET-OMat, first guess at the structure, which DFT may not use (12 atoms): 7 s on 4 vCPUs (Intel Xeon).", "VASP, r²SCAN-L single point (12 atoms, 36 k-points, spin-polarised, light settings): 3.3 min on 4 vCPUs (AMD EPYC).", "VASP, r²SCAN-L single point (12 atoms, 128 k-points): 1.8 min on 16 vCPUs (Intel Xeon).", "The learned potential PET-OMat, finite-difference Hessian to precondition DFT's relaxation (12 atoms): 12 s on 4 vCPUs (Intel Xeon).", "VASP, r²SCAN-L relaxation (12 atoms, 72 k-points, 4 steps): 3.7 min on 16 vCPUs (Intel Xeon).", "VASP, r²SCAN-L single point with band energies (12 atoms, 128 k-points, bands at 310 k-points): 5.8 min on 16 vCPUs (Intel Xeon).", "Together these used 3.3 vCPU-hours."]}}